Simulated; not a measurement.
{"formula": "CaY5Se6", "space_group": "C2/m", "property": "Bader charges", "method": {"name": "r²SCAN, with Bader's analysis of the density", "program": "our DFT code", "known_error": "In our tests on over 100 crystals, our DFT code's and VASP's mean charges of an element differed by 0.01 e in the median, and by about 0.3 e at most, in perchlorates, where our DFT code's match a calculation with all the electrons."}, "notes": ["A Bader charge is not an oxidation state: in a salt it's usually smaller, and in an alloy it also counts how the atoms share the space.", "Our own script averages the atoms' charges, and gives any maximum of the density on a bond between two like atoms of a non-metal or metalloid to those atoms.", "Electrons between the atoms, as in an electride, count as an atom's unless the density has a maximum there."], "structure": {"cell": {"a": 7.053, "b": 12.279, "c": 7.084, "beta": 109.46}, "sites": [["Ca", "2a", 0, 0, 0], ["Y", "2d", 0, 0.5, 0.5], ["Y", "4g", 0, 0.3325, 0], ["Y", "4h", 0, 0.1656, 0.5], ["Se", "4i", 0.2507, 0, 0.752], ["Se", "8j", 0.2495, 0.3335, 0.7485]], "relaxed_in": "r²SCAN", "starting_structure": "a calculated one from the Alexandria database"}, "values": {"mean_charges_e": {"Ca": 1.41, "Y": 1.7, "Se": -1.65}, "mean_basin_volumes_Å3": {"Ca": 13.3, "Y": 16.3, "Se": 32.4}}, "ground_state": {"method": "r²SCAN", "program": "our DFT code", "energy_above_hull_meV_per_atom": 10, "magnetic_order": "none"}, "run_times": {"this_property": ["Our DFT code, r²SCAN single point with Bader charges (12 atoms, 288 k-points): 18 s on 16 vCPUs (AMD EPYC)."]}}